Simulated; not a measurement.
{"formula": "KTl2TiBr6", "space_group": "P-1", "property": "effective masses", "method": {"name": "r²SCAN+U+rVV10 without spin–orbit coupling or phonons, as the bare bands' conductivity masses, averaged over each edge's carriers at 300 K", "program": "The DFT code and BoltzTraP2 26.3.1"}, "notes": ["A carrier's mass is the harmonic mean over directions.", "The distance to the next band is the least at one k-point, among the states within 0.1 eV of the edge.", "A density-of-states mass is that of one band with both spins which would hold as many carriers.", "The moments are held in their order, which a real crystal may have lost at 300 K. Another order, even of nearly the same energy, can halve or double a heavy mass.", "These masses can depend strongly on the U, and with the same U two codes differed by a quarter in one of our tests. Real carriers in such a crystal may hop as small polarons, which are left out.", "Coordinates of k are in the reciprocal axes of the conventional cell.", "The remaining notes are on the crystal's structure and ground state.", "In our tests on five chlorides and bromides, the gap in r²SCAN with a U was up to 1.5 eV too narrow.", "r²SCAN+U+rVV10 can choose the wrong magnetic order, or give one to a crystal that really has none.", "A U can give moments to a compound with one d electron that really has none, as it does the metal SrVO₃, and VO₂, whose ions really pair.", "With a U, an order of the d orbitals can distort a crystal far more than it really does."], "caution": "Some of these results are doubtful; see the notes after them.", "structure": {"cell": {"a": 7.365, "b": 7.457, "c": 7.489, "alpha": 66.48, "beta": 66.64, "gamma": 66.59}, "sites": [["K", "1a", 0, 0, 0], ["Tl", "2i", 0.2643, 0.2561, 0.2677], ["Ti", "1h", 0.5, 0.5, 0.5], ["Br", "2i", 0.1779, 0.3682, 0.6893], ["Br", "2i", 0.3014, 0.8205, 0.6336], ["Br", "2i", 0.3719, 0.6944, 0.1796]], "relaxed_in": "r²SCAN+U+rVV10 (U = 1.4 eV on Ti)", "starting_structure": "a calculated one from the Alexandria database"}, "values": {"electron_mass_mₑ": 4.1, "electron_masses_by_direction_mₑ": {"along a": 1.9, "at 21° from the normal to the ab plane": 6.4, "at 5° from the normal to the ac plane": 21}, "electron_density_of_states_mass_mₑ": 3.1, "effective_density_of_conduction_states_at_300_K_per_cm3": 1.4e+20, "conduction_bottom_at": "Γ", "distance_to_the_next_conduction_band_of_its_spin_eV": 0.03, "distance_to_the_conduction_bottom_of_the_other_spin_eV": 0.65, "hole_mass_mₑ": 3.0, "hole_masses_by_direction_mₑ": {"at 8° from [110]": 1.6, "at 8° from [1−10]": 3.1, "at 7° from the normal to the ab plane": 16}, "hole_density_of_states_mass_mₑ": 2.2, "effective_density_of_valence_states_at_300_K_per_cm3": 8.2e+19, "valence_top_at": "zone-boundary point k = (0.5, 0.5, 0.5)", "distance_to_the_next_valence_band_of_its_spin_eV": 0.94, "distance_to_the_valence_top_of_the_other_spin_eV": 0.95}, "ground_state": {"method": "r²SCAN+U+rVV10", "program": "dft", "energy_above_hull_meV_per_atom": 19, "magnetic_order": "ferromagnetic", "kind_of_order_is_decided_in_this_method": false}, "notes_on_the_results": {"notes": ["The remaining notes are on the crystal's structure and ground state.", "The crystal's relaxation began in space group R3 with 10 atoms in the primitive cell, and didn't keep that symmetry.", "The magnetic order is undecided, since the lowest states are too close to rank with confidence. The spins lie 7.4 Å or more apart and hardly couple, so they would be paramagnetic at all but the lowest temperatures.", "The gap depends on the order: in r²SCAN+U+rVV10 and on the same k-points, another state, with opposed spins and no net moment, has a gap that is 0.21 eV wider."], "on_the_method": {"known_error": "We have no test on magnets or on bands as narrow as its electrons', whose masses depend strongly on the functional and the U, and whose real carriers often hop as small polarons."}}, "run_times": {"this_property": ["r²SCAN+U+rVV10 single point with band energies, 5 runs (10 atoms, 144 k-points, spin-polarised): from 25 s (bands at 320 k-points) to 45 s (bands at 76 k-points) on 16 vCPUs, summing to 3.1 min.", "BoltzTraP2, band interpolation and Boltzmann transport (10 atoms, 3 bands, 553 irreducible k-points): 5 s on 4 vCPUs (AMD EPYC).", "Together these used 50 vCPU-minutes."]}}